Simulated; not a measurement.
{"material": "Nb₃Au₂ on AlGaN₂(10-10)", "family": "contacts to nitride semiconductors", "design": {"semiconductor": "AlGaN2", "face": "(10-10)", "contact": "Nb3Au2"}, "name": "Nb₃Au₂ on AlGaN₂(10-10)", "semiconductor": "AlGaN2", "semiconductor_face": "(10-10)", "contact": "Nb3Au2", "contact_structure": "relaxed from COD 1510447", "contact_space_group": "I4/mmm", "spin": "none, so any magnetic order is left out", "terminating_element": null, "segregated_element": null, "method": "Periodic cells of alternating semiconductor and contact, each with two interfaces and its own orientation of the contact, which takes the strain. The learned potential PET-MAD chose each cell's endings and arrangement. Our DFT code then relaxed all but the semiconductor's middle in r²SCAN (PAW, 480 eV). A barrier joins r²SCAN's Fermi level to the bulk's HSE06 band edges through the electrostatic potential in that middle, with spin–orbit coupling in the valence edge. It is the named face's, and the interface energy is the mean of that face's and the opposite one's. The interface energy is against the bulk semiconductor and the strained contact, whose strain energy is the learned potential's, at the chemical potentials given, which are in the middle of any range that is left free, and against the pure element for any added atoms. That with no reservoir has each cell at the potentials that favour it least, of those that the two crystals allow with the difference between the two mixed elements held as given. A relaxation has settled once its forces are under 0.12 eV/Å and the next step promises under 0.03 eV, or once they are under 0.35 eV/Å and two steps have gained under 0.03 eV.", "check_against_measurements": {"summary": "This method failed its comparison with measurements on such contacts. Against published electron barriers of 13 contacts on GaN and AlN, it was 1.16 eV off (root mean square), though studies of n-type and p-type layers differ by more than that among themselves. Within one study, the difference between two contacts was 1.00 eV off, which is worse than the 0.42 eV of predicting none. AlGaN₂, BN, most compounds and interface energies are unchecked. That comparison came before the search was made to favour stoichiometric faces, and a rerun of most of its cases was still worse than predicting none. The calculated gaps of GaN and AlN are 3.15 and 5.61 eV, against a measured 3.43 (Liu et al., MRS Proceedings) and 6.02 (Physical Review B 82, 075208, 2010). So these values are this method's, and aren't known to be a real contact's.", "properties": {}}, "notes": ["with one cell, the barrier is that of the arrangement found, and another search could give a different one", "this face is nonpolar, but the ordered crystal's two sides differ, so the barrier is one side's, and is rough, as the potential's slope in the semiconductor's middle is followed in a straight line to the face", "every interface is clean and at 0 K; the search lets the outer 3 to 4 Å of each crystal mix, which for a reactive metal can take up most or all of the contact, as that may be only 11 Å thick", "the search is short and can miss the lowest arrangement, and the barriers have no image lowering or band bending", "the k-mesh is shifted to leave out the zone's centre, so states at a band's very edge aren't sampled; a negative barrier means that the Fermi level lies in the band, and its size is rough", "VASP supplied the band edges' small steps from the k-mesh to the true extrema, and the spin–orbit shift", "the two mixed elements' chemical potentials differ as the energies of formation of AlN and GaN do, or as nearly as the contact allows", "in choosing the cells, any more or less N than a stoichiometric face has was priced at whichever end of the semiconductor's range of chemical potentials favours it least", "AlGaN₂ is an ordered crystal, which stands for the alloy with equal parts"], "electron_barrier_eV": 0.67, "hole_barrier_eV": 3.51, "hse06_band_gap_eV": 4.18, "interface_energy_J_per_m2": 1.15, "interface_energy_with_no_reservoir_J_per_m2": 1.58, "values_are": "means over the cells", "cells_without_a_result": 0, "barrier_standard_error_eV": 0.27, "barrier_standard_error_is": "from the 0.27 eV by which such a contact's cells usually scatter", "chemical_potentials_against_the_elements_eV": {"Al": -2.6, "Ga": -0.65, "N": -0.65, "Nb": -0.16, "Au": -0.24}, "cells": [{"contact_face": "(001)", "contact_strains_percent": [5.9, -1.9], "area_angstrom2": 48.1, "formula": "Al27Au16Ga27N57Nb20", "electron_barrier_eV": 0.67, "hole_barrier_eV": 3.51, "interface_energy_J_per_m2": 1.15, "rough_electron_barrier_at_the_opposite_face_eV": 1.43, "k_mesh": [6, 4, 1], "largest_force_eV_per_angstrom": 0.085, "relaxation_settled": true, "thickest_mixed_layer_angstrom": 0.0, "contact_atoms": 36, "contact_atoms_over_3.6_angstrom_from_the_semiconductors": 20, "structure_from_the_learned_potential": {"lattice_angstrom": [[0.0, 5.098, 0.0], [-9.436, 0.0, 0.0], [3.734, -2.53, 39.057]], "species": ["Au", "Au", "Au", "Au", "Au", "Au", "Au", "Au", "Nb", "Nb", "Nb", "Nb", "Ga", "N", "Ga", "N", "N", "N", "N", "N", "Al", "Al", "Al", "N", "Ga", "Ga", "N", "N", "Ga", "N", "N", "Al", "Al", "N", "Al", "N", "N", "N", "Ga", "Ga", "Ga", "Al", "N", "Al", "N", "Al", "N", "Ga", "N", "Ga", "N", "Ga", "N", "Al", "N", "Al", "N", "Al", "N", "Ga", "N", "Ga", "N", "Ga", "N", "Al", "N", "Al", "N", "Al", "N", "Ga", "N", "Ga", "N", "Ga", "N", "Al", "N", "Al", "N", "Al", "N", "Ga", "N", "Ga", "N", "Ga", "N", "Al", "N", "Al", "N", "Al", "N", "Ga", "N", "Ga", "N", "Ga", "N", "Al", "Al", "Al", "N", "N", "N", "N", "N", "N", "Ga", "Ga", "Ga", "Al", "Al", "Al", "N", "N", "N", "N", "N", "N", "Ga", "Nb", "Nb", "Nb", "Nb", "Au", "Au", "Au", "Au", "Au", "Au", "Au", "Au", "Nb", "Nb", "Nb", "Nb", "Nb", "Nb", "Nb", "Nb", "Nb", "Nb", "Nb", "Nb"], "cartesian_positions_angstrom": [[-6.909, 1.425, -17.353], [-2.161, 1.425, -17.256], [-4.402, 4.541, -17.287], [-9.304, 4.615, -17.271], [-6.822, 3.902, -16.018], [-9.166, 2.21, -15.84], [-4.615, 2.06, -15.818], [-2.166, 3.477, -15.297], [-4.637, 4.776, -14.42], [-1.634, 0.742, -14.322], [-7.834, 0.45, -14.222], [-6.341, 2.774, -13.385], [-9.074, 3.087, -13.326], [-0.099, 0.269, -13.175], [-3.524, 2.672, -13.151], [-6.148, 0.538, -13.152], [-3.144, 0.715, -13.082], [-0.01, 3.19, -11.39], [-6.292, 3.202, -11.382], [-3.141, 3.234, -11.33], [-3.144, 5.115, -11.304], [-6.26, 5.113, -11.316], [-0.024, 5.078, -11.281], [-7.861, 0.569, -10.461], [-1.572, 2.536, -10.468], [-7.881, 2.527, -10.459], [-1.573, 0.581, -10.424], [-4.715, 0.589, -10.412], [-4.707, 2.547, -10.412], [-7.866, 3.2, -8.658], [-1.568, 3.203, -8.649], [-7.861, 5.094, -8.61], [-1.574, 5.096, -8.598], [-4.724, 3.21, -8.623], [-4.716, 5.101, -8.588], [-9.432, 0.575, -7.723], [-6.296, 0.578, -7.719], [-3.144, 0.582, -7.712], [-0.002, 2.541, -7.719], [-6.298, 2.542, -7.712], [-3.138, 2.545, -7.712], [-6.292, 0.008, -5.888], [-6.293, 3.212, -5.911], [-3.144, 0.008, -5.886], [-3.145, 3.212, -5.91], [-9.434, 0.007, -5.891], [-9.436, 3.21, -5.915], [-7.864, 2.55, -4.994], [-7.864, 0.584, -4.994], [-4.718, 2.55, -4.994], [-4.718, 0.584, -4.994], [-1.573, 2.55, -4.994], [-1.573, 0.584, -4.994], [-4.718, 0.012, -3.178], [-4.718, 3.217, -3.178], [-1.573, 0.012, -3.178], [-1.573, 3.217, -3.178], [-7.864, 0.012, -3.178], [-7.864, 3.217, -3.178], [-6.291, 2.55, -2.27], [-6.291, 0.584, -2.27], [-3.145, 2.55, -2.27], [-3.145, 0.584, -2.27], [-9.436, 2.55, -2.27], [-9.436, 0.584, -2.27], [-3.145, 0.012, -0.454], [-3.145, 3.217, -0.454], [-9.436, 0.012, -0.454], [-9.436, 3.217, -0.454], [-6.291, 0.012, -0.454], [-6.291, 3.217, -0.454], [-4.718, 2.55, 0.454], [-4.718, 0.584, 0.454], [-1.573, 2.55, 0.454], [-1.573, 0.584, 0.454], [-7.864, 2.55, 0.454], [-7.864, 0.584, 0.454], [-1.573, 0.012, 2.27], [-1.573, 3.217, 2.27], [-7.864, 0.012, 2.27], [-7.864, 3.217, 2.27], [-4.718, 0.012, 2.27], [-4.718, 3.217, 2.27], [-3.145, 2.55, 3.178], [-3.145, 0.584, 3.178], [-9.436, 2.55, 3.178], [-9.436, 0.584, 3.178], [-6.291, 2.55, 3.178], [-6.291, 0.584, 3.178], [-9.436, 0.012, 4.994], [-9.436, 3.217, 4.994], [-6.291, 0.012, 4.994], [-6.291, 3.217, 4.994], [-3.145, 0.012, 4.994], [-3.145, 3.217, 4.994], [-1.571, 2.555, 5.884], [-1.567, 0.593, 5.895], [-7.863, 2.548, 5.896], [-7.864, 0.58, 5.928], [-4.719, 2.555, 5.885], [-4.724, 0.592, 5.895], [-1.549, 5.114, 7.666], [-4.741, 5.114, 7.666], [-7.863, 5.091, 7.721], [-7.863, 3.197, 7.76], [-1.565, 3.225, 7.751], [-4.726, 3.225, 7.752], [-3.145, 0.63, 8.504], [-6.282, 0.563, 8.639], [-0.008, 0.563, 8.638], [-3.145, 2.585, 8.614], [-9.435, 2.524, 8.642], [-6.292, 2.524, 8.644], [-3.145, 0.081, 10.227], [-6.237, 5.075, 10.429], [-0.052, 5.076, 10.428], [-0.035, 3.167, 10.521], [-6.258, 3.166, 10.525], [-3.146, 3.282, 10.608], [-1.668, 0.584, 11.265], [-4.624, 0.583, 11.266], [-7.863, 0.516, 11.259], [-7.865, 2.489, 11.594], [-4.748, 2.535, 11.719], [-1.54, 2.532, 11.718], [-3.145, 4.573, 12.782], [-7.868, 4.763, 13.126], [-5.535, 3.975, 14.092], [-0.76, 3.969, 14.092], [-3.148, 1.983, 14.184], [-7.864, 2.132, 14.242], [-3.143, 4.492, 15.68], [-5.498, 1.526, 15.778], [-0.789, 1.518, 15.771], [-7.859, 4.553, 15.856], [-0.803, 4.172, 17.263], [-7.858, 1.918, 17.278], [-5.483, 4.18, 17.269], [-3.143, 1.839, 17.244], [-3.142, 4.279, 18.747], [-0.774, 1.743, 18.747], [-7.863, 4.307, 18.8], [-5.504, 1.763, 18.763], [-0.778, 4.436, 20.271], [-7.852, 1.594, 20.269], [-5.52, 4.502, 20.279], [-3.13, 1.581, 20.216]]}, "structure_relaxed_in_r2scan": {"lattice_angstrom": [[0.0, 5.098, 0.0], [-9.436, 0.0, 0.0], [3.663, -2.585, 38.999]], "species": ["Au", "Au", "Au", "Au", "Au", "Au", "Au", "Au", "Nb", "Nb", "Nb", "Nb", "Ga", "N", "Ga", "N", "N", "N", "N", "N", "Al", "Al", "Al", "N", "Ga", "Ga", "N", "N", "Ga", "N", "N", "Al", "Al", "N", "Al", "N", "N", "N", "Ga", "Ga", "Ga", "Al", "N", "Al", "N", "Al", "N", "Ga", "N", "Ga", "N", "Ga", "N", "Al", "N", "Al", "N", "Al", "N", "Ga", "N", "Ga", "N", "Ga", "N", "Al", "N", "Al", "N", "Al", "N", "Ga", "N", "Ga", "N", "Ga", "N", "Al", "N", "Al", "N", "Al", "N", "Ga", "N", "Ga", "N", "Ga", "N", "Al", "N", "Al", "N", "Al", "N", "Ga", "N", "Ga", "N", "Ga", "N", "Al", "Al", "Al", "N", "N", "N", "N", "N", "N", "Ga", "Ga", "Ga", "Al", "Al", "Al", "N", "N", "N", "N", "N", "N", "Ga", "Nb", "Nb", "Nb", "Nb", "Au", "Au", "Au", "Au", "Au", "Au", "Au", "Au", "Nb", "Nb", "Nb", "Nb", "Nb", "Nb", "Nb", "Nb", "Nb", "Nb", "Nb", "Nb"], "cartesian_positions_angstrom": [[-6.819, 1.478, -17.325], [-2.094, 1.499, -17.239], [-4.383, 4.575, -17.285], [-9.273, 4.63, -17.255], [-6.811, 3.953, -16.009], [-9.088, 2.204, -15.856], [-4.507, 2.119, -15.796], [-2.036, 3.505, -15.19], [-4.662, 4.809, -14.421], [-1.662, 0.834, -14.276], [-7.885, 0.429, -14.183], [-6.299, 2.793, -13.452], [-9.03, 2.908, -13.289], [-0.123, 0.493, -13.105], [-3.497, 2.705, -13.158], [-6.169, 0.518, -13.176], [-3.182, 0.715, -13.054], [-0.016, 3.217, -11.377], [-6.294, 3.207, -11.39], [-3.14, 3.249, -11.304], [-3.153, 5.126, -11.299], [-6.27, 5.109, -11.332], [-0.032, 5.093, -11.283], [-7.863, 0.582, -10.45], [-1.574, 2.549, -10.47], [-7.874, 2.543, -10.478], [-1.581, 0.595, -10.4], [-4.73, 0.599, -10.408], [-4.721, 2.558, -10.44], [-7.866, 3.207, -8.647], [-1.569, 3.21, -8.629], [-7.863, 5.103, -8.626], [-1.577, 5.103, -8.603], [-4.727, 3.214, -8.618], [-4.724, 5.108, -8.605], [-9.432, 0.582, -7.714], [-6.299, 0.584, -7.71], [-3.15, 0.586, -7.705], [-0.001, 2.546, -7.725], [-6.299, 2.546, -7.721], [-3.143, 2.549, -7.723], [-6.293, 0.008, -5.899], [-6.293, 3.211, -5.902], [-3.146, 0.008, -5.897], [-3.146, 3.212, -5.901], [-9.435, 0.008, -5.901], [-9.435, 3.21, -5.903], [-7.864, 2.55, -4.994], [-7.864, 0.584, -4.994], [-4.718, 2.55, -4.994], [-4.718, 0.584, -4.994], [-1.573, 2.55, -4.994], [-1.573, 0.584, -4.994], [-4.718, 0.012, -3.178], [-4.718, 3.217, -3.178], [-1.573, 0.012, -3.178], [-1.573, 3.217, -3.178], [-7.864, 0.012, -3.178], [-7.864, 3.217, -3.178], [-6.291, 2.55, -2.27], [-6.291, 0.584, -2.27], [-3.145, 2.55, -2.27], [-3.145, 0.584, -2.27], [-9.436, 2.55, -2.27], [-9.436, 0.584, -2.27], [-3.145, 0.012, -0.454], [-3.145, 3.217, -0.454], [-9.436, 0.012, -0.454], [-9.436, 3.217, -0.454], [-6.291, 0.012, -0.454], [-6.291, 3.217, -0.454], [-4.718, 2.55, 0.454], [-4.718, 0.584, 0.454], [-1.573, 2.55, 0.454], [-1.573, 0.584, 0.454], [-7.864, 2.55, 0.454], [-7.864, 0.584, 0.454], [-1.573, 0.012, 2.27], [-1.573, 3.217, 2.27], [-7.864, 0.012, 2.27], [-7.864, 3.217, 2.27], [-4.718, 0.012, 2.27], [-4.718, 3.217, 2.27], [-3.145, 2.55, 3.178], [-3.145, 0.584, 3.178], [-9.436, 2.55, 3.178], [-9.436, 0.584, 3.178], [-6.291, 2.55, 3.178], [-6.291, 0.584, 3.178], [-9.436, 0.012, 4.994], [-9.436, 3.217, 4.994], [-6.291, 0.012, 4.994], [-6.291, 3.217, 4.994], [-3.145, 0.012, 4.994], [-3.145, 3.217, 4.994], [-1.574, 2.557, 5.906], [-1.568, 0.595, 5.882], [-7.863, 2.55, 5.911], [-7.863, 0.584, 5.91], [-4.716, 2.557, 5.906], [-4.723, 0.595, 5.882], [-1.553, 5.123, 7.675], [-4.737, 5.123, 7.675], [-7.863, 5.104, 7.726], [-7.863, 3.206, 7.744], [-1.574, 3.23, 7.743], [-4.716, 3.23, 7.743], [-3.145, 0.638, 8.501], [-6.28, 0.582, 8.611], [-0.01, 0.582, 8.611], [-3.145, 2.597, 8.671], [-9.439, 2.537, 8.652], [-6.287, 2.537, 8.653], [-3.146, 0.1, 10.244], [-6.234, 5.102, 10.429], [-0.055, 5.103, 10.429], [-0.034, 3.202, 10.477], [-6.256, 3.201, 10.479], [-3.144, 3.282, 10.603], [-1.669, 0.62, 11.239], [-4.622, 0.62, 11.241], [-7.863, 0.56, 11.22], [-7.862, 2.539, 11.554], [-4.784, 2.554, 11.756], [-1.501, 2.554, 11.754], [-3.138, 4.54, 12.754], [-7.86, 4.842, 13.106], [-5.545, 3.952, 14.067], [-0.735, 3.949, 14.068], [-3.141, 1.964, 14.126], [-7.858, 2.181, 14.175], [-3.141, 4.46, 15.624], [-5.51, 1.477, 15.669], [-0.771, 1.476, 15.658], [-7.855, 4.466, 15.818], [-0.814, 4.176, 17.206], [-7.859, 1.839, 17.217], [-5.466, 4.173, 17.213], [-3.14, 1.813, 17.154], [-3.14, 4.27, 18.696], [-0.779, 1.73, 18.673], [-7.87, 4.294, 18.736], [-5.501, 1.737, 18.693], [-0.773, 4.41, 20.205], [-7.875, 1.607, 20.206], [-5.518, 4.453, 20.206], [-3.139, 1.605, 20.166]]}}], "notes_on_the_results": {"notes": ["the search could add or remove atoms at the chemical potentials given, as if from a reservoir, and the interface energy includes what that gained; had the two crystals been their only source, with pure elements left over or the alloy's proportions shifted, the same cells would give 1.58 J/m², or less if those elements reacted in turn"]}, "run_times": ["structure search with the learned potential PET-MAD (147 atoms): 533 s on 16 vCPUs (AMD EPYC).", "r²SCAN relaxation in our DFT code (147 atoms): 459 s on 16 vCPUs (Intel Xeon).", "r²SCAN single point in our DFT code (147 atoms): 1,151 s on 16 vCPUs (Intel Xeon)."]}